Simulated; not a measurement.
{"formula": "LaRuAsO", "space_group": "P4/nmm", "property": "Mössbauer parameters", "of": {"nucleus": "99Ru"}, "method": {"name": "r²SCAN", "program": "dft", "known_error": "In our tests its isomer shifts missed 11 measured ones by 0.06 mm/s on average, of a range of 1.9."}, "notes": ["The parameters are for atoms at rest. Velocities are for the γ ray of 89.4 keV. The coupling is eQVzz, for the excited level's tabulated quadrupole moment Q of +231 mb (Stone, IAEA, INDC(NDS)-0833, 2021).", "The isomer shift is against Ru metal, from the density at the nucleus by a straight line that is fitted to the measured shifts of 11 sites. Four of those are complex ions, which we calculated in salts of our own choice. We haven't compared this nucleus's calculated couplings with measured ones."], "caution": "The crystal's structure or ground state is in some doubt; see the notes after the results.", "values": {"sites": {"Ru": {"isomer_shift_mm_per_s": -0.49, "quadrupole_coupling_mm_per_s": 0.34, "Vzz_1e21_V_per_m2": 4.36, "asymmetry": 0, "Vzz_axis": "along c"}}}, "structure": {"origin_choice": 2, "cell": {"a": 4.121, "c": 8.586}, "sites": [["La", "2c", 0.25, 0.25, 0.3603], ["Ru", "2a", 0.75, 0.25, 0], ["As", "2c", 0.25, 0.25, 0.8513], ["O", "2b", 0.75, 0.25, 0.5]], "relaxed_in": "r²SCAN", "starting_structure": "a calculated one from the Alexandria database"}, "ground_state": {"method": "r²SCAN", "program": "dft", "energy_above_hull_meV_per_atom": 0, "magnetic_order": "none"}, "notes_on_the_results": {"notes": ["By Löwdin's projections, Ru's d orbitals hold 7.50 electrons, and dxy + dx²−y² − (dxz + dyz)/2 − dz² is −0.25, with z along the axis of Vzz. These counts move charge from anions to cations, so they compare only between sites with like neighbours, and to about 0.03 electron. A positive imbalance makes Vzz more positive, but uneven p orbitals, which aren't counted, often outweigh it.", "The remaining notes are on the crystal's structure and ground state.", "Learned potentials relaxed some other structures of this formula and put them higher, and DFT didn't calculate them, so one may still be lower."]}, "run_times": {"this_property": ["r²SCAN single point with electric field gradients (8 atoms, 2,700 k-points): 13 s on 16 vCPUs (AMD EPYC).", "r²SCAN single point with electric field gradients (8 atoms, 1,210 k-points): 22 s on 4 vCPUs (AMD EPYC).", "r²SCAN single point (8 atoms, 576 k-points): 24 s on 4 vCPUs (AMD EPYC).", "Together these used 6.5 vCPU-minutes."]}}